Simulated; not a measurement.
{"step": "Hf(NH3)CpCl3* → Hf(NH2)CpCl3* + H*", "abbreviations": {"Cp": "cyclopentadienyl, C5H5"}, "face": "HfN(100)", "about": "Part of a network of reactions for the thermal atomic layer deposition of HfN on itself. The slab was cut from the crystal at rev-vdW-DF2's lattice (a = 4.529 Å), and is 6.9 Å thick, with its lowest 50% of atoms held and Hf and N outermost. In rev-vdW-DF2 it had the lowest surface energy of 6 endings with the film's own formula, of 6 low-index faces that aren't polar, each in its smallest cell. In rev-vdW-DF2's tests of this slab with Cl, CO and an adatom, a finer k-mesh than the energies' moved an energy of adsorption by up to 0.02 eV (1.1%), a wider cell (where the site was the same) by 0.01 eV (0.6%), and more held layers by 0.07 eV (3.0%), where the percentages are of those energies' mean size. Its low work function can bring the program's warning of density in the vacuum, but 7.5 Å more vacuum moved the energies of NH₃, NH₂ and Br by at most 0.001 eV (0.1% of their binding). Vibrations are taken on a rigid slab, so by the reduced mass the stretch of a bond to one of its N, other than H's, can be a quarter or more too low.", "method": "Plane-wave PAW DFT in our DFT code. rev-vdW-DF2 made the structures and vibrations, from starts that learned potentials proposed, and r²SCAN+rVV10, optB88-vdW and RPBE are single points on those structures. optB88-vdW is close kin to rev-vdW-DF2, so their agreement shows little, and RPBE has no dispersion, so it binds large fragments too weakly. A star marks what is adsorbed. Each fragment is alone in its cell on a clean face, where a film that grows is crowded and rough. Energies are electronic, with no zero-point energy unless they say so. The slab is Hf60N60, with its lowest 60 atoms held, in a cell of 1.54 nm² by 27.5 Å, with a dipole correction. Its k-mesh is 2×2 shifted for structures and 3×3 shifted for energies, which are extrapolated from a Gaussian smearing of 0.2 eV. Each energy had a search for lower electronic states. rev-vdW-DF2's also tested for a magnet, and the other methods have spin only where it found one. Wavenumbers are with the slab held still, so by the reduced mass the stretch of a bond to one of its atoms is too low, by up to about half where that atom is much the lighter. Reactants and products are each at their lowest found, and apart, from runs that aren't among those timed here. Atoms count as bonded within 1.22 times the sum of their covalent radii plus 0.1 Å, and hollows of different stacking aren't told apart.", "search": "The learned potential PET-MAD began 18 scans and 40 guesses with the bonds half made, and refined the lowest, which it also tried at 24 other places. Another learned potential climbed from 32 copies of the lowest tops. A second search began from a low pose of Hf(NH3)CpCl3* that DFT had relaxed, and DFT also tried pulling that apart. DFT tried 3 of the lowest paths, and a lower one may exist. Moves between sites and conformers are taken to be faster than the step. One calculator jumped between all these structures, which is the likely cause of any warning on its trajectory's energy.", "known_errors": ["Against 15 barriers of small molecules on Ru, Rh, Ir and NiAl, derived from measurements (three are those of functionals that match molecular beams, one of them RPBE), the mean absolute error was 0.41 eV (46% of the mean size) in rev-vdW-DF2, 0.50 (55%) in r²SCAN+rVV10, 0.35 (39%) in optB88-vdW and 0.16 (18%) in RPBE. On average rev-vdW-DF2 put the 7 from the gas 0.56 eV (77%) too low, the 5 splittings on the surface 0.29 eV (31%) too low and the 3 recombinations 0.28 eV (22%) too high. In rev-vdW-DF2, 29 differences between them of over 0.2 eV (0.87 on average) were 58% off, and 86% had the right sign. So rev-vdW-DF2 missed our pass mark (0.2 eV and 25%, with differences under 50% off and 85% right in sign). RPBE met it. Trends between faces are barely tested. No measured case had a halogen, a precursor or a large ligand, or was on Mo or a silicide.", "In all 26 whole reactions that were checked against tabulated enthalpies (of metal halides, carbonyls and RuO₄), all four methods put the way from the gaseous precursor to the film too far uphill, by a mean 1.6 to 1.9 eV a molecule (47% to 57% of the mean size). Their spread doesn't show this error, and how it's shared among the steps is unknown.", "A random 162 steps were searched again on PET-MAD alone, about three times as hard and from another seed. In rev-vdW-DF2 its top was over 0.1 eV lower (about 14% of a typical barrier) in 24, and that much higher in 11. Only 10 of the lower ones were converged saddles that lead to the products, and those were at most 0.5 eV lower.", "As a test of the program alone, VASP made r²SCAN+rVV10 single points on the same structures for 1099 steps of smaller fragments without spin. Its barriers differed from our DFT code's by a mean 0.004 eV (0.6% of their mean size), and by at most 0.03."], "outcome": "The top is a saddle that was converged on DFT's forces, with a negative curvature along its mode. DFT relaxations from its two sides gave the structures before and after it. Those could stop at 0.05 eV/Å, so either may be a shelf and no true minimum.", "top_above_the_reactants_eV": {"rev-vdW-DF2": 1.85, "r²SCAN+rVV10": 2.02, "optB88-vdW": 1.95, "RPBE": 1.62, "range": "0.40 eV, 22% of their mean size (0.17 eV without RPBE)"}, "reaction_energy_eV": {"rev-vdW-DF2": -0.6, "r²SCAN+rVV10": -0.75, "optB88-vdW": -0.73, "RPBE": -1.16, "range": "0.56 eV, 69% of their mean size (0.15 eV without RPBE)", "signs": "agree"}, "rates": {"about": "By transition-state theory, at kT/h over the highest in free energy of the top and the two sides, with no tunnelling, diffusion or count of equivalent paths. Where two fragments meet, a constant is per site, and is to be multiplied by both coverages. The adsorbate's atoms vibrate harmonically on a rigid slab, with imaginary modes and those under 50 cm⁻¹ raised to that, which understates the entropy of what is loosely bound.", "°C": [200, 300, 400], "forward": {"rev-vdW-DF2_zero_point_change_to_the_top_eV": -0.03, "rev-vdW-DF2_prefactor_over_the_top_at_300_°C_per_s": "1.9e+12", "log10_rate_constant_per_s": {"rev-vdW-DF2": [-7.0, -3.7, -1.3], "r²SCAN+rVV10": [-8.9, -5.2, -2.6], "optB88-vdW": [-8.1, -4.5, -2.1], "RPBE": [-4.5, -1.6, 0.4], "range": [4.4, 3.6, 3.0], "range_without_RPBE": [1.9, 1.5, 1.3]}}, "backward": {"rev-vdW-DF2_zero_point_change_to_the_top_eV": 0.03, "rev-vdW-DF2_prefactor_over_the_top_at_300_°C_per_s": "2.2e+12", "log10_rate_constant_per_s": {"rev-vdW-DF2": [-14.1, -9.5, -6.2], "r²SCAN+rVV10": [-17.4, -12.2, -8.6], "optB88-vdW": [-16.4, -11.4, -7.9], "RPBE": [-17.5, -12.3, -8.6], "range": [3.4, 2.8, 2.4], "range_without_RPBE": [3.3, 2.7, 2.4]}}}, "in_rev-vdW-DF2": {"apart": {"Hf(NH3)CpCl3*": "Hf to 4 Hf and 1 N; C to 1 Hf (×3); Cl to 1 Hf (×3)", "Hf(NH2)CpCl3*": "Hf to 1 Hf; Cl to 1 Hf (×3); N to 1 Hf", "H*": "H to 1 Hf"}, "along_the_path": {"before": {"eV_against_the_top_on_the_structures_mesh": -0.29, "parting_N15–H16_Å": 1.05, "bonded": "Hf to 4 Hf and 1 N; Cl to 1 Hf (×3)"}, "top": {"eV_against_the_top_on_the_structures_mesh": 0.0, "parting_N15–H16_Å": 1.3, "bonded": "Hf to 4 Hf and 1 N; Cl to 1 Hf (×3); N to 1 Hf; H to 1 Hf"}, "after": {"eV_against_the_top_on_the_structures_mesh": -0.99, "parting_N15–H16_Å": 2.68, "bonded": "Hf to 1 Hf; Cl to 1 Hf (×3); N to 1 Hf; H to 1 N"}}, "at_the_top": {"bonds_to_the_slab_Å": {"Hf1–N(s)": [2.42], "Hf1–Hf(s)": [3.5, 3.6, 3.63, 3.69], "Cl12–Hf(s)": [2.58], "Cl13–Hf(s)": [2.54], "Cl14–Hf(s)": [2.58], "N15–Hf(s)": [2.49], "H16–Hf(s)": [2.15]}, "own_bonds_Å": {"Hf1–C2": 2.5, "Hf1–C4": 2.53, "C2–C4": 1.42, "Hf1–C6": 2.63, "C4–C6": 1.42, "Hf1–C8": 2.64, "C6–C8": 1.41, "Hf1–C10": 2.56, "C2–C10": 1.42, "C8–C10": 1.42, "Hf1–Cl12": 2.6, "Hf1–Cl13": 2.58, "Hf1–Cl14": 2.59, "Hf1–N15": 2.35, "N15–H16": 1.3}, "bader_charge_e": -0.66, "bader_charges_e": {"Hf1": 2.1, "C2": -0.15, "C4": -0.15, "C6": -0.12, "C8": -0.14, "C10": -0.15, "Cl12": -0.71, "Cl13": -0.72, "Cl14": -0.71, "N15": -1.29}, "work_function_eV": {"clean": 2.87, "with_it": 3.01}, "d_band_centre_of_the_bonded_atoms_when_clean_eV": 1.44, "largest_move_of_a_slab_atom_Å": 0.3, "wavenumbers_cm-1": "1241i 51 57 64 66 80 99 123 129 136 195 205 214 217 234 235 248 248 276 291 330 415 469 591 593 674 749 797 806 812 832 836 884 902 1009 1017 1060 1062 1134 1238 1252 1366 1374 1430 1441 1465 1605 3124 3138 3148 3157 3167 3308 3364", "structure_Å": "Hf1 0.00 0.00 2.72; C2 0.89 0.20 5.05; H3 1.97 0.32 5.11; C4 0.18 -1.03 5.03; H5 0.62 -2.02 5.06; C6 -1.20 -0.73 4.94; H7 -2.01 -1.46 4.89; C8 -1.35 0.67 4.88; H9 -2.29 1.20 4.81; C10 -0.06 1.25 4.95; H11 0.17 2.31 4.95; Cl12 1.62 2.03 2.50; Cl13 -1.14 -2.30 2.46; Cl14 2.22 -1.33 2.56; N15 -1.39 1.83 2.22; H16 -1.04 2.56 1.21; H17 -2.39 1.85 2.45; H18 -0.96 2.50 2.88; Hf(s) -1.80 1.03 -0.10; Hf(s) 1.40 1.87 -0.07; Hf(s) -1.01 -2.05 -0.06; Hf(s) 2.11 -1.26 -0.02; N(s) 0.17 -0.07 0.30"}}, "notes": ["Whatever has over nine atoms other than H is in a wider cell than the rest. Each energy is taken against its own cell's clean slab."], "doubts": ["Some of these results are doubtful; see the notes after them."], "notes_on_the_results": {"doubts": ["Hf(NH3)CpCl3* has a ring that lies on the slab, and holds its Hf by only one carbon, so it's well on the way to splitting."]}, "run_times": ["a search for a fragment's poses with the learned potential PET-MAD (138 atoms): 745 s on 16 vCPUs (Intel Xeon).", "a search for a step's saddles with the learned potential PET-MAD, 2 runs (138 atoms): 1,732 to 2,385 s each on 16 vCPUs (AMD EPYC, Intel Xeon).", "rev-vdW-DF2 search for a saddle and its ends in our DFT code, with the learned potential PET-MAD choosing the steps, 4 runs (138 atoms): 3,014 to 23,474 s each on 16 vCPUs (Intel Xeon).", "rev-vdW-DF2 relaxation of a slab in our DFT code (120 atoms): 125 s on 16 vCPUs (AMD EPYC).", "a run of our DFT code that needed more memory, 4 runs (120 to 138 atoms): 345 to 2,206 s each on 16 vCPUs (AMD EPYC, Intel Xeon).", "rev-vdW-DF2 single point on a slab in our DFT code, with a search for lower electronic states, 2 runs (120 to 138 atoms): 1,102 to 2,262 s each on 32 vCPUs (Intel Xeon).", "r²SCAN+rVV10 single point on a slab in our DFT code, with a search for lower electronic states, 2 runs (120 to 138 atoms): 607 to 994 s each on 16 vCPUs (AMD EPYC, Intel Xeon).", "optB88-vdW single point on a slab in our DFT code, with a search for lower electronic states, 2 runs (120 to 138 atoms): 323 to 414 s each on 16 vCPUs (Intel Xeon).", "RPBE single point on a slab in our DFT code, with a search for lower electronic states, 2 runs (120 to 138 atoms): 226 to 510 s each on 16 vCPUs (Intel Xeon).", "rev-vdW-DF2 single point on a slab in our DFT code, with a search for lower electronic states (120 atoms): 122 s on 16 vCPUs (AMD EPYC).", "searches for saddles and their ends with a learned potential, and not DFT (138 atoms): 16 s on one shared H100.", "rev-vdW-DF2 force constants of an adsorbate by finite differences in our DFT code, 3 runs (138 atoms): 1,773 to 4,606 s each on 32 vCPUs (AMD EPYC, Intel Xeon)."]}